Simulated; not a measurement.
{"formula": "RbBF4", "space_group": "Pnma", "property": "orbital make-up of the electronic states", "method": {"name": "r²SCAN, with Löwdin's projections of the states", "program": "our DFT code", "known_error": "In our tests on 61 crystals, our DFT code and VASP agreed within 0.05 eV on a centre and 1 point on a share nine times in ten, but another choice of orbitals often changes a share by 10 to 60% of itself, and typically moves a centre by 0.1 eV, or by 0.3 for an early metal's d and 0.7 for a metal's p."}, "notes": ["Our DFT code projects the states on free atoms' orbitals, made orthogonal by Löwdin's method, and our own script averages over energy, so counts and shares are approximate.", "A shell's centre is the mean energy of the middle 80% of its filled states, over all its element's atoms, and its marks are the means around their 10% and 90% points. Its count includes its share of the bonds, so a formally empty shell has one too.", "What a shell has below the lowest energy that is counted, as in the 2s bands of N, O and F, is left out, so its count can be short.", "Energies are from the valence-band top, and states are counted down to −12 eV, or −17 for Rb 4p. A shell may have gaps between its marks, so its centre is a mean and needn't be a level. Weight in a distant band can pull a mark far out, and the centre too.", "The shares of the highest filled and the lowest empty state are means over any states that are degenerate with them. Those within 0.3 eV can differ, since a flatter band nearby can outweigh that state.", "These states are calculated without spin–orbit coupling, which would split Rb 4p.", "The remaining notes are on the crystal's structure and ground state.", "The gap of a halide in r²SCAN is typically 25 to 35% too narrow, by our tests."], "caution": "Some of these results are doubtful; see the notes after them.", "structure": {"cell": {"a": 9.089, "b": 5.514, "c": 7.246}, "sites": [["Rb", "4c", 0.1858, 0.25, 0.1601], ["B", "4c", 0.0617, 0.25, 0.6934], ["F", "4c", 0.173, 0.25, 0.5599], ["F", "4c", 0.4228, 0.25, 0.8882], ["F", "8d", 0.0772, 0.0428, 0.8057]], "relaxed_in": "r²SCAN", "starting_structure": "a calculated one from the Materials Project"}, "values": {"filled_shells": {"Rb 4p": {"electrons_per_atom": 6.0, "centre_eV": -5.88, "lower_mark_eV": -6.1, "upper_mark_eV": -5.1}, "B 2p": {"electrons_per_atom": 0.8, "centre_eV": -3.84, "lower_mark_eV": -4.2, "upper_mark_eV": -3.4}, "F 2p": {"electrons_per_atom": 5.6, "centre_eV": -1.65, "lower_mark_eV": -4.5, "upper_mark_eV": -0.1}}, "shares_within_0.3_eV_of_the_valence_band_top_percent": {"F 2p": 99, "the rest": 1}, "shares_within_0.3_eV_of_the_conduction_band_bottom_percent": {"F 2p": 1, "the rest": 99}, "shares_of_the_highest_filled_state_percent": {"F 2p": 100}, "shares_of_the_lowest_empty_state_percent": {"the rest": 100}}, "ground_state": {"method": "r²SCAN", "program": "our DFT code", "energy_above_hull_meV_per_atom": 0, "magnetic_order": "none"}, "notes_on_the_results": {"notes": ["The highest energy at which Rb 4p holds most of the states is −5.75 eV, and the next band begins 0.20 eV above that.", "The rest of the states lies in shells that aren't named, such as most elements' outer s, or in no orbital, as between the atoms. At the conduction-band bottom it is so large that the named shells are a poor description. Most metals' empty p shells aren't projected on, so their neighbours' counts and shares take in part of that weight.", "The remaining notes are on the crystal's structure and ground state.", "Only estimates put some other structures of this formula higher, so one may still be lower. They rest partly on a stored DFT result in ABINIT's r²SCAN, shifted by a fit to the scale of our DFT code's r²SCAN, and partly on a structure that a learned potential relaxed, and DFT didn't."]}, "run_times": {"this_property": ["Our DFT code, r²SCAN single point with density of states (24 atoms, 60 k-points, 480-point k-mesh for the density of states): 26 s on 16 vCPUs (AMD EPYC)."]}}